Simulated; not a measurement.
{"formula": "KTaO3", "space_group": "Pm-3m", "property": "the electronic permittivity and Born charges in a chosen functional, on the same structure", "method": {"name": "the electrons' response, starting from the crystal as relaxed in r²SCAN", "program": "our DFT code", "settings": {"functional": "pbesol"}, "run_in": "PBEsol", "as_run": ["Our DFT code calculated the response to a field by perturbation theory in PBEsol, on the structure from r²SCAN."], "by_quantity": ["birefringence: PBEsol, on the structure from r²SCAN, of the electrons alone, at long wavelengths; in size", "electronic permittivity: PBEsol, on the structure from r²SCAN", "refractive index: PBEsol, on the structure from r²SCAN, of the electrons alone, at long wavelengths"], "in_general": "Perturbation theory in the chosen functional, with no U, gives the electrons' response to a uniform field, with local fields and exchange and correlation. The structure and magnetic order stay the ground state's, so a difference between functionals is the electrons' alone. Against about 20 crystals' measurements, the mean permittivity in PBEsol was typically 10% high, in r²SCAN 4% high and in HSE06 2% off, more at narrow gaps. Our DFT code, or in a repeat VASP, gives the permittivity and the Born charges, and our own scripts impose the crystal's symmetry and the charges' sum rule, and take square roots for the indices."}, "notes": ["Our DFT code calculated the response to a field by perturbation theory in PBEsol, on the structure from r²SCAN."], "structure": {"cell": {"a": 3.99}, "sites": [["K", "1a", 0, 0, 0], ["Ta", "1b", 0.5, 0.5, 0.5], ["O", "3c", 0, 0.5, 0.5]], "relaxed_in": "r²SCAN", "starting_structure": "a measured one from the Crystallography Open Database"}, "values": {"electronic_permittivity_in_PBEsol": 5.47, "refractive_index_in_PBEsol": 2.338, "birefringence_in_PBEsol": 0}, "notes_on_the_results": {"notes": ["Electronic permittivity ε∞, with the ions held: 5.47. Well below the gap and above the vibrations, the mean gives a refractive index of 2.338.", "Born charges in e, as means over directions: K +1.15, Ta +8.73, O −3.29 (principal values −6.55, −1.67 and −1.67)."]}, "run_times": {"this_calculation": ["Our DFT code, PBEsol single point (5 atoms, 128 k-points): 1 s on 4 vCPUs (Intel Xeon).", "Our DFT code, PBEsol DFPT permittivity and Born charges with their ground state (5 atoms, 128 k-points, 128-point k-mesh for the field's response in a reduced basis): 14 s on 4 vCPUs (Intel Xeon).", "Together these used 60 vCPU-seconds."]}}